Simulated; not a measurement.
{"formula": "Y10IrSb5", "space_group": "Pmc2_1", "property": "Mössbauer parameters", "of": {"nucleus": "121Sb"}, "method": {"name": "r²SCAN+rVV10", "program": "dft", "known_error": "In our tests its isomer shifts missed 16 measured ones by 0.5 mm/s on average, and its quadrupole couplings missed 83 measured ones of various elements, three of them Sb's, by 10% in the median."}, "notes": ["The parameters are for atoms at rest. Velocities are for the γ ray of 37.13 keV. The coupling is eQVzz, for the ground level's tabulated quadrupole moment Q of −543 mb (Stone, IAEA, INDC(NDS)-0833, 2021). A site's number counts its element's sites in the structure's order.", "The hyperfine field rests on the calculated magnetic order, leaves out its orbital and dipolar parts, and isn't given as a value. At Sb in Pd₂MnSb it was 15% too large (Phys. Rev. C 13, OSTI 7362589).", "The isomer shift is against InSb, from the density at the nucleus by a straight line that is fitted to the measured shifts of 16 sites. In our tests that line put InSb itself at +0.47 mm/s, and not at zero. How well it ranks similar crystals hasn't been tested.", "Spin–orbit coupling is left out, which can move the gradients at and beside Ir and Sb. In our tests it moved some heavy elements' by next to nothing, and Bi's in Bi₂Se₃ by over half.", "The gradients are those of the magnetic state, whose order, uneven filling of the orbitals or slight distortion can give a site a gradient or an asymmetry that the structure's symmetry forbids.", "Where the asymmetry is near 1, the signs and Vzz's axis say little.", "The remaining notes are on the crystal's structure and ground state.", "r²SCAN+rVV10 can give a metal moments that are too large, or that the real one lacks, and can choose the wrong order."], "caution": "Some of these results are doubtful; see the notes after them.", "structure": {"cell": {"a": 9.175, "b": 7.974, "c": 12.021}, "sites": [["Y", "2a", 0, 0.0881, -0.0017], ["Y", "2a", 0, 0.1995, 0.287], ["Y", "2a", 0, 0.3802, 0.5907], ["Y", "2b", 0.5, 0.0948, 0], ["Y", "2b", 0.5, 0.2715, 0.2842], ["Y", "2b", 0.5, 0.423, 0.5622], ["Y", "4c", 0.1867, 0.4338, 0.8557], ["Y", "4c", 0.2814, 0.0679, 0.7192], ["Ir", "2a", 0, 0.1721, 0.7759], ["Sb", "2b", 0.5, 0.3412, 0.8114], ["Sb", "4c", 0.2425, 0.3169, 0.1151], ["Sb", "4c", 0.259, 0.1848, 0.4591]], "relaxed_in": "r²SCAN+rVV10", "starting_structure": "a guess, made by putting other elements into another crystal's structure, and relaxing or resizing it with learned potentials"}, "values": {"sites": {"Sb1": {"isomer_shift_mm_per_s": 1.71, "quadrupole_coupling_mm_per_s": -3.65, "Vzz_1e21_V_per_m2": 8.31, "asymmetry": 0.43, "Vzz_axis": "at 81° to its shortest bond (to Y)", "contact_hyperfine_field_T": null}, "Sb2": {"isomer_shift_mm_per_s": 1.75, "quadrupole_coupling_mm_per_s": 1.85, "Vzz_1e21_V_per_m2": 4.22, "asymmetry": 1.0, "contact_hyperfine_field_T": null}, "Sb3": {"isomer_shift_mm_per_s": 1.75, "quadrupole_coupling_mm_per_s": -1.89, "Vzz_1e21_V_per_m2": 4.3, "asymmetry": 0.29, "Vzz_axis": "at 72° to its shortest bond (to Y)", "contact_hyperfine_field_T": null}}, "mean_isomer_shift_mm_per_s": 1.75}, "ground_state": {"method": "r²SCAN+rVV10", "program": "dft", "energy_above_hull_meV_per_atom": 9, "magnetic_order": "ferromagnetic"}, "notes_on_the_results": {"notes": ["At Sb1 the calculation gives a contact hyperfine field of −0.7 T, counted as positive along the crystal's net spin moment.", "At Sb2 the asymmetry is so near 1 that the quadrupole coupling and Vzz have no sign.", "At Sb2 the calculation gives a contact hyperfine field of −0.5 T, counted as positive along the crystal's net spin moment.", "At Sb3 the calculation gives a contact hyperfine field of zero.", "By Löwdin's projections, Sb1's valence shell holds 1.47 s and 3.94 p electrons, of which the p orbital along the axis of Vzz holds 1.29 electrons, and the two across it 1.32 each on average; Sb2's valence shell holds 1.51 s and 3.95 p electrons, of which the p orbital along the axis of Vzz holds 1.30 electrons, and the two across it 1.32 each on average; Sb3's valence shell holds 1.50 s and 3.93 p electrons, of which the p orbital along the axis of Vzz holds 1.30 electrons, and the two across it 1.32 each on average. These counts move charge from anions to cations, so they compare only between sites with like neighbours, and to about 0.03 electron. In our tests an imbalance of under 0.2 electron followed the gradient poorly. In a few test crystals an s electron was worth about −19 mm/s of shift, and a p electron +1."]}, "run_times": {"this_property": ["r²SCAN+rVV10 single point with electric field gradients, 2 runs (32 atoms, spin-polarised): 11 min (72 k-points) and 13 min (120 k-points) on 16 vCPUs (Intel Xeon).", "r²SCAN+rVV10 single point (32 atoms, 96 k-points, spin-polarised): 18 min on 16 vCPUs (Intel Xeon).", "Together these used 11 vCPU-hours."]}}